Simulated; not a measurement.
{"formula": "Cu3AsS4", "space_group": "Pmn2_1", "property": "point defect", "of": {"defect": "F on S's site", "site": ["S", "2a", 0, 0.8268, 0.8646]}, "method": {"name": "HSE06 supercell at one k-point, with the atoms held where r²SCAN left them after a search in PBEsol, and corrected for its size", "program": "VASP 6.6.1, with our DFT code for the band gap and the permittivities, our DFT code for the step to the valence-band top, and pydefect 0.10.1 for the correction", "known_error": "Twenty donors' levels were 0.13 eV from measured ones on average, but the eight deeper than 0.1 eV were 0.3 off and the worst 1.2. Any check of this hybrid's levels against measurement, here or in the notes, used r²SCAN's step from the supercell's highest filled level to the valence-band top. None was repeated with the hybrid's own step, which is used here. That step is calculated in our DFT code, and is taken to be the same in VASP."}, "notes": ["Only the nearest neighbours are listed, so longer bonds may be left out.", "The remaining notes are on the crystal's structure and ground state.", "r²SCAN puts Cu's and Ag's filled d levels too high, so such a compound's gap is typically 0.6 to 1.1 eV too narrow, and can close."], "caution": "Some of these results are doubtful; see the notes after them.", "values": {"host_band_gap_eV": 0.94, "stable_charges": [0, -1], "further_charges_may_be_stable": true, "transition_levels": [{"charges": "0/-1", "above_valence_band_eV": null, "below_conduction_band_eV": null}]}, "structure": {"cell": {"a": 7.373, "b": 6.407, "c": 6.127}, "sites": [["Cu", "2a", 0, 0.1595, 0], ["Cu", "4b", 0.2494, 0.3285, 0.5047], ["As", "2a", 0, 0.83, 0.498], ["S", "2a", 0, 0.1575, 0.3719], ["S", "2a", 0, 0.8268, 0.8646], ["S", "4b", 0.2489, 0.6626, 0.3747]], "relaxed_in": "r²SCAN", "starting_structure": "a measured one from the Crystallography Open Database"}, "ground_state": {"method": "r²SCAN", "program": "our DFT code", "energy_above_hull_meV_per_atom": 24, "magnetic_order": "none"}, "notes_on_the_results": {"notes": ["Charges from +1 to −1 were calculated, in a supercell of 64 atoms whose images lie 11.5 Å apart. There, at one mean-value k-point, away from Γ, VASP relaxed ten defect structures with PBEsol, and then, with r²SCAN, the best at each charge that the defect held. A relaxation stops, often at its first step in the second functional, once it is predicted to gain under 4 meV more in the first or 8 meV in the second, and that gain is counted. One that runs out of steps may have up to 50 meV left. The size correction (after Kumagai and Oba) uses a static permittivity of 13.2 to 14.4 by axis, from our DFT code's perturbation theory with r²SCAN. That functional gives this crystal a direct gap of only 0.16 eV, so the permittivity is a rough one, from a coarse k-mesh that avoids the points of high symmetry. Of three sites it is on the one that is lowest at a charge of +1, by 0.06 and 0.12 eV in PBEsol. Its other charges were started only there, and on another site its levels may differ.", "VASP then ran HSE06 on two of the defect's structures and on the perfect cell, with the atoms held. Those are the states that were stable in r²SCAN or might become so, and the hybrid hasn't tested any other charge. The valence-band top is the perfect cell's highest level, moved by HSE06's own step from its k-point to the true top, and the gap of 0.9 eV is HSE06's by our DFT code. The step from the perfect cell's highest filled level to the valence-band top is 0.22 eV, by two HSE06 runs in our DFT code on r²SCAN's structures: the perfect supercell at its one k-point, and the crystal's own cell on a k-mesh. Having only one k-point shifts that level, usually downwards through the exact exchange, and counting the step from it cancels that error.", "As the Fermi level rises through the gap, the defect's charge goes from 0 to −1. (0/−1) isn't settled: at a charge of 0, not every starting structure settled in the search for a distortion that traps its hole. It isn't known whether the defect can turn positive.", "Counting from the valence-band top, the study from r²SCAN's energies, in the same gap, has (0/−1) not settled.", "At a charge of −1, it has 3 Cu at 2.13 to 2.18 Å, where S had 1 As at 2.25 Å and 3 Cu at 2.27 Å (of which 1 As is now 2.82 Å away), and lies 0.8 Å off the site.", "In HSE06 some of the charge is in a band at a charge of 0, so that state is left out.", "These further numbers aren't settled. A state at a charge of 0 isn't counted, since some of the charge is in a band. If it is counted, then by HSE06's own states, at 0 and −1, (0/−1) lies 0.03 eV inside the valence band. The energy of so spread a hole depends on the cell. At its one k-point, the perfect crystal's highest filled level lies 0.22 eV below the valence-band top, and the hole gains up to 0.11 eV by exchange with itself.", "The study in r²SCAN has this doubt. By a count of its electrons it could be a donor, but no run at a positive charge gave a state that is counted. r²SCAN's valence band lies above HSE06's, and may cover a donor level. So any level near that band may be wrong, and a positive charge may be stable.", "Another form of this crystal is 2 meV per atom lower, so this one may be unstable to a distortion that this supercell can't hold."]}, "run_times": {"this_property": ["Our DFT code, r²SCAN single point (16 atoms, 36 k-points): 14 s on 4 vCPUs (AMD EPYC).", "Our DFT code, HSE06 single point with band energies, 2 runs (16 atoms, 54 k-points): 2.5 min (bands at 2 k-points) and 2.8 min (bands at 4 k-points) on 16 vCPUs (AMD EPYC).", "Our DFT code, HSE06 single point (16 atoms, 54 k-points): 87 s on 16 vCPUs (AMD EPYC).", "Our DFT code, r²SCAN single point with band energies (16 atoms, 64 k-points, bands at 4 k-points): 14 s on 4 vCPUs (AMD EPYC).", "Our DFT code, r²SCAN DFPT permittivity and Born charges with their ground state (16 atoms, 36 k-points): 4.2 min on 16 vCPUs (AMD EPYC).", "Our DFT code, r²SCAN DFPT Γ-point phonons with their ground state (16 atoms, 36 k-points): 45 min on 16 vCPUs (AMD EPYC).", "pydefect, finite-size charge corrections, 10 runs: 2 s each on 4 vCPUs, summing to 20 s.", "Our DFT code, HSE06 single point of the perfect supercell for the step to the valence-band top (64 atoms, 1 k-point): 29 s on 16 vCPUs (Intel Xeon).", "Our DFT code, HSE06 single point with band edges for the step to the valence-band top (16 atoms, 64 k-points): 49 s on 16 vCPUs (Intel Xeon).", "Its runs, timed or not, include those on the perfect crystal, and the semilocal search for the defect's structures."]}}